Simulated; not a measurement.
{"formula": "Sc2InO", "space_group": "Cmcm", "property": "electric field gradients and quadrupole couplings", "method": {"name": "r²SCAN", "program": "dft", "known_error": "In our tests on 74 crystals, 83 quadrupole couplings of various elements lay typically 10% from the measured ones, and within 25% four times in five, though small ones can be far off."}, "notes": ["The gradients are for atoms at rest. Vzz is the tensor's principal value of largest size. A coupling is the size of eQVzz/h, for the isotope's tabulated quadrupole moment Q (Stone, IAEA, INDC(NDS)-0833, 2021). A site's number counts its element's sites in the structure's order.", "Spin–orbit coupling is left out, which can move the gradients at and beside In. In our tests it moved some heavy elements' by next to nothing, and Bi's in Bi₂Se₃ by over half."], "caution": "Some of these results are doubtful; see the notes after them.", "values": {"sites": {"Sc1": {"Vzz_1e21_V_per_m2": -2.56, "asymmetry": 0.1, "isotope": "45Sc", "quadrupole_coupling_size_MHz": 13.6, "highest_NQR_line_MHz": 2.92}, "Sc2": {"Vzz_1e21_V_per_m2": 4.55, "asymmetry": 0.13, "isotope": "45Sc", "quadrupole_coupling_size_MHz": 24.2, "highest_NQR_line_MHz": 5.17}, "In": {"Vzz_1e21_V_per_m2": 8.42, "asymmetry": 0.78, "Vzz_axis": "along b (towards a neighbouring O)", "isotope": "115In", "quadrupole_coupling_size_MHz": 157, "highest_NQR_line_MHz": 24.9}, "O": {"Vzz_1e21_V_per_m2": -2.76, "asymmetry": 0.25, "isotope": "17O", "quadrupole_coupling_size_MHz": 1.71, "highest_NQR_line_MHz": 0.505}}}, "structure": {"cell": {"a": 4.226, "b": 15.633, "c": 4.237}, "sites": [["Sc", "4c", 0, 0.0844, 0.25], ["Sc", "4c", 0, 0.7496, 0.25], ["In", "4c", 0, 0.423, 0.25], ["O", "4c", 0, 0.2177, 0.25]], "relaxed_in": "r²SCAN", "starting_structure": "a calculated one from the Alexandria database"}, "ground_state": {"method": "r²SCAN", "program": "dft", "energy_above_hull_meV_per_atom": 31, "magnetic_order": "none"}, "notes_on_the_results": {"notes": ["By Löwdin's projections, In's p orbital along the axis of Vzz holds 0.81 electrons, and the two across it 0.93 each on average. These counts move charge from anions to cations, so they compare only between sites with like neighbours, and to about 0.03 electron. In our tests an imbalance of under 0.2 electron followed the gradient poorly.", "At Sc1, Sc2 and O, a coarser mesh of k-points may change the gradient by up to a quarter, or by 0.04 × 10²¹ V/m² where it is small."]}, "run_times": {"this_property": ["r²SCAN single point with electric field gradients, 2 runs (8 atoms): 7 s (1,350 k-points) and 15 s (2,880 k-points) on 16 vCPUs (AMD EPYC).", "r²SCAN single point (8 atoms, 672 k-points): 26 s on 4 vCPUs (AMD EPYC).", "Together these used 7.6 vCPU-minutes."]}}